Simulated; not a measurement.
{"formula": "NiRhPt", "space_group": "Cm", "property": "magnetocrystalline anisotropy and orbital moments", "method": {"name": "r²SCAN with spin–orbit coupling, in the projected form, by second variation, summed by tetrahedra, without the spins' canting", "program": "dft", "known_error": "On 20 ferromagnetic metals in our tests, given their measured structures and orders, it had the measured easy direction for 16 and the anisotropy constant within a factor of two for 10, but another order can reverse its sign. r²SCAN has no unique form for spins that can tilt. On 60 random magnets with small cells, in the DFT code but with smearing, older PAW data and coarser k-meshes, the spin–orbit part in its multicollinear form, which we trust less, differed from the projected form's by a median of 21%, and had the other sign for 6."}, "notes": ["The anisotropy field is 2K/M, the magnetic hardness is √(K/μ₀M²), and the bound on the energy product is for a coercivity as large as that field.", "With so heavy an element, second variation can be a third off a self-consistent result.", "The anisotropy is for 0 K, and includes the dipolar energy. We haven't tested the orbital moments against measurements.", "An element's sites are numbered as they come in the structure.", "The remaining notes are on the crystal's structure and ground state.", "The magnetic orders were compared without spin–orbit coupling, which is strong on Rh, and can change which is lowest.", "r²SCAN can give a metal moments that are too large, or that the real one lacks, and can choose the wrong order."], "structure": {"cell": {"a": 8.402, "b": 3.78, "c": 5.331, "beta": 107.64}, "sites": [["Ni", "2a", 0, 0, 0], ["Ni", "2a", 0.3331, 0, 0.6679], ["Rh", "2a", -0.0001, 0, 0.5048], ["Rh", "2a", 0.6691, 0, 0.3416], ["Pt", "2a", 0.3374, 0, 0.1669], ["Pt", "2a", 0.6626, 0, 0.8349]], "relaxed_in": "r²SCAN", "starting_structure": "a calculated one from the Alexandria database"}, "values": {"anisotropy_constant_MJ_per_m3": 2.88, "anisotropy_energy_meV_per_magnetic_atom": 0.36, "easy_axis": "[2 0 −3]", "hard_axis": "[0.62 0 1]", "direction_is_clear_of_the_k_point_error": true, "anisotropy_field_T": 12, "magnetic_hardness_parameter": 3.22, "bound_on_the_energy_product_kJ_per_m3": 69, "spin_magnetisation_T": 0.59, "orbital_moments_μB": {"spins along [2 0 −3]": {"Ni1": 0.038, "Ni2": 0.046, "Rh1": 0.034, "Rh2": 0.061, "Pt1": 0.072, "Pt2": 0.096}, "spins along b": {"Ni1": 0.03, "Ni2": 0.03, "Rh1": 0.054, "Rh2": 0.051, "Pt1": 0.087, "Pt2": 0.102}}}, "ground_state": {"method": "r²SCAN", "program": "dft", "energy_above_hull_meV_per_atom": 38, "magnetic_order": "ferromagnetic"}, "notes_on_the_results": {"notes": ["Spin–orbit coupling is added to the collinear state by second variation. In r²SCAN the spin moments within atomic spheres are Ni1 1.05, Ni2 1.04, Rh1 0.79, Rh2 0.72, Pt1 0.33, Pt2 0.37 μB. The magnetic atoms are taken to be those of Ni1, Ni2, Rh1 and Rh2.", "The easiest direction is [2 0 −3]. Spins along b cost 0.363 meV per magnetic atom more, and along [0.62 0 1], the hardest, 0.404. The barrier between the first two is K = 2.88 MJ/m³, to within about 0.19 from the k-points and how they are summed.", "In meV per magnetic atom, the energy along b less that along [2 0 −3] is made of +0.388 from spin–orbit coupling in second variation with smearing, −0.025 from removing the smearing and −0.001 from the dipolar fields between the atoms (without a sample's shape). Half the change in each element's spin–orbit energy is Ni +0.044, Rh +0.104, Pt +0.282. That splits what two elements cause together equally between them, and would add up to the first part if second order were exact.", "Orbital moments are means over a site's atoms, projected on orthogonalised (Löwdin) atomic orbitals, in second variation, and positive where parallel to the atom's spin.", "The dipolar part is summed over the spin density of the run without spin–orbit coupling. It leaves out each atom's field on itself, taking an atom to be all the points that lie nearest to it.", "In its projected form, r²SCAN sees the spin density only along the direction that is being tested, so a tilt of the spins away from that direction has no exchange field. Symmetry lets the spins cant when they lie along some of these directions. The projected form leaves out the energy of that canting, which can exceed the whole anisotropy, and reverse its sign.", "The finest k-mesh has 14,580 points. The directions' energies are summed on it by tetrahedra, which have no smearing but converge more slowly with the k-mesh. The density, the spin and orbital moments and the elements' shares have a Gaussian smearing of 0.1 eV. The PAW data and the cutoff, of 627 eV, are the defaults of the DFT code."]}, "run_times": {"this_property": ["r²SCAN single point (6 atoms, 540 k-points, spin-polarised): 69 s on 8 vCPUs (Intel Xeon).", "NumPy and SciPy, dipolar sum over the spin density: 3 s on 8 vCPUs (Intel Xeon).", "r²SCAN single point with force-theorem magnetic anisotropy, continued from the converged state, 2 runs (6 atoms, 540 k-points, spin-polarised): 5.8 min (4,320-point k-mesh for the non-self-consistent bands) and 15 min (14,580-point k-mesh for the non-self-consistent bands) on 8 vCPUs (Intel Xeon).", "Together these used 2.9 vCPU-hours."]}}